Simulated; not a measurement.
{"property": "hyperfine couplings of a paramagnetic defect, as ESR and ENDOR would see them", "host": "α-Al₂O₃", "formula": "Al2O3", "defect": "F on a site of O next to Zn on a site of Al", "symbol": "F_O–Zn_Al", "charge": 1, "spin_S": "1/2", "method": "Every coupling is calculated by DFT, and not measured, in the plane-wave PAW program VASP 6.6.1 (a patched build), with the tensors as in Szász, Hornos, Marsman and Gali (Phys. Rev. B 88, 075202). Each is under its method's name: the screened hybrid HSE06; DD-PBE0, an unscreened hybrid with a share of 1/ε∞ = 0.322 of exact exchange (with ε∞ from r²SCAN in our DFT code); the meta-GGA r²SCAN; or the GGA PBEsol. With less exact exchange a trapped carrier tends to spread further. The cell has 190 sites, on r²SCAN's lattice from our DFT code, with the Γ point alone, a cutoff of 400 eV and the PAW files Al_GW, F, O and Zn_GW. The starting structure and the spin came from an earlier search over sites, shapes and spins, in r²SCAN and HSE06 in our DFT code. HSE06 relaxed it at that spin, aiming at forces under 0.05 eV/Å. Each method was then made self-consistent at that one structure and spin, from HSE06's orbitals. The contact term includes VASP's perturbative term for the core's polarisation at F and O, which VASP finds with a GGA's potential in every method. It leaves out the frozen core's polarisation at Al and Zn. The calculation is scalar-relativistic, with no spin–orbit coupling, and so has no g shift and no orbital term. It has no vibrations either. Nuclear spins, moments and abundances are from EasySpin's table, after Stone (IAEA INDC(NDS)-0658 and 0650). For Zn the quadrupole moment is from Stone's later table (INDC(NDS)-0833).", "lab_check": "For nuclei other than transition-metal guests' own, the method passed its check against 73 measured couplings of 45 centres: HSE06's median error in a coupling's size was 7%, with 65 within 30%. DD-PBE0's was 7%, r²SCAN's 10% and PBEsol's 19%. HSE06's median error in 16 measured quadrupole couplings' sizes was 8%, and 58 of 71 centres had the point group of their source's model. Signs weren't checked, and many of the measured values were read from abstracts or from others' tables. Another 8 measured centres have no finished calculation.", "known_error": "In tests in HSE06 on a few centres, the largest coupling of the atom with the most spin changed by up to 7% in a cell twice as large (5 centres, in SiC, AlN, Si₃N₄ and HfO₂), by up to 3% with a higher cutoff and finer grids (9 centres), and by under 1% when relaxed further (10). In the first two of those tests, weaker couplings changed by up to 11% and 6%. All of those were at the Γ point. For five more centres in smaller cells of InGaZnO₄, In₂O₃ and ZnO, three of them at a mean-value point, the higher cutoff and finer grids changed none by over 4%. In narrower gaps the spin reaches further, and the errors are larger: for Se⁺ in Si, in PBEsol, 512 sites on a mesh changed the nearest Si's coupling by about 20%, and a weaker one by over a factor of two. Each PAW file was tested on a few small radicals or free ions, against all-electron X2C in PySCF in the same functional, with the coupling's operator by our own code. Each isotope below has VASP's error in a for the worst test with s-like spin, and for the worst with pure p or d spin, whose a comes from polarisation alone, where there was such a test. Those errors are percentages of the all-electron HSE06 value, and a positive one lies on the side away from zero. With p or d spin, much of r²SCAN's and PBEsol's difference from HSE06 in a is this error in the core's treatment, so b and the atoms' spins compare the functionals more fairly. The field gradients weren't tested in that way. Quadrupole couplings of B, Zn, Ga, Ge and In may be somewhat off. Searching 61 defects again, with three times the random moves, found a lower state at 7 of their 183 stable charges (4%).", "definitions": "Couplings are for H = S·A·I, with the state's whole spin S, and include the sign of the isotope's magnetic moment. The isotropic part a is the contact term. The axial part b is half of the dipolar principal value of largest size, so an axial tensor has a + 2b along its axis and a − b across it. At g = 2, 28.0 MHz splits a line by 1 mT. Vzz is the electric field gradient's principal value of largest size, and η is |Vxx − Vyy|/|Vzz|. In the methods other than HSE06, b and Vzz are from the principal values whose axes lie nearest to HSE06's. An atom's spin is the net spin, in electrons, of all the space that is nearer to it than to any other atom, so a vacancy's is shared among its neighbours. The parts by angular momentum are those within its PAW sphere, which misses much of a diffuse orbital and can take in some of a neighbour's. Places are in Å from the defect's middle. They and the axes are in the Cartesian frame of the primitive cell below. A small v is a vacancy.", "notes": ["The a of Zn is rough here, as it leaves out the core's polarisation. VASP's term for that is 15% of it in r²SCAN and 26% of it in PBEsol.", "The quadrupole coupling of Al may be somewhat too small, through its PAW file."], "structure_in_HSE06": {"in_words": "One F lies on a 4-fold site of O, with 3 Al at 1.89 to 2.18 Å and 1 Zn at 2.35 Å. One Zn lies 0.32 Å from a 6-fold site of Al, with 5 O at 1.88 to 2.40 Å and 1 F at 2.35 Å. Those two atoms are 2.35 Å apart.", "atoms_as_element_x_y_z_spin": ["F 0.82 -0.02 0.85 0.00", "Zn -0.82 0.02 -0.85 0.02", "O -2.62 0.07 -1.39 0.01", "O 0.24 1.48 -1.40 0.01", "Al 1.65 -1.48 1.71 0.00", "O 0.00 -1.62 -1.36 0.03", "Al 1.66 1.44 -0.13 0.00", "O -1.51 1.17 0.86 0.05", "Al -0.89 0.01 2.21 -0.01", "O -1.53 -1.40 0.95 0.70", "O 0.12 -1.38 2.92 0.02"]}, "spin_on_all_atoms_by_element": {"HSE06": {"Al": -0.02, "F": 0.0, "O": 1.0, "Zn": 0.02}, "DD-PBE0": {"Al": -0.02, "F": 0.0, "O": 1.01, "Zn": 0.02}, "r²SCAN": {"Al": -0.02, "F": 0.0, "O": 0.97, "Zn": 0.05}, "PBEsol": {"Al": -0.01, "F": 0.0, "O": 0.95, "Zn": 0.06}}, "isotopes": {"⁶⁷Zn": {"I": "5/2", "γ/2π_MHz/T": 2.669, "Q_barn": 0.122, "natural_abundance_percent": 4.1, "tests_on_radicals": {"with s-like spin": {"all_electron_a_in_HSE06_MHz": 577, "VASP's_error_percent": {"HSE06": -2, "r²SCAN": -1, "PBEsol": 0}}, "VASP's_error_in_b_in_HSE06_percent": 3}}, "¹⁹F": {"I": "1/2", "γ/2π_MHz/T": 40.078, "natural_abundance_percent": 100.0, "tests_on_radicals": {"with s-like spin": {"all_electron_a_in_HSE06_MHz": 999, "VASP's_error_percent": {"HSE06": -1, "r²SCAN": 7, "PBEsol": 0}}, "with pure p spin": {"all_electron_a_in_HSE06_MHz": 153, "VASP's_error_percent": {"HSE06": 32, "r²SCAN": 205, "PBEsol": 59}}, "VASP's_error_in_b_in_HSE06_percent": 1}}, "¹⁷O": {"I": "5/2", "γ/2π_MHz/T": -5.774, "Q_barn": -0.0256, "natural_abundance_percent": 0.038, "tests_on_radicals": {"with s-like spin": {"all_electron_a_in_HSE06_MHz": -275, "VASP's_error_percent": {"HSE06": 3, "r²SCAN": 15, "PBEsol": 6}}, "with pure p spin": {"all_electron_a_in_HSE06_MHz": -58.8, "VASP's_error_percent": {"HSE06": 5, "r²SCAN": 69, "PBEsol": 19}}, "VASP's_error_in_b_in_HSE06_percent": 2}}, "²⁷Al": {"I": "5/2", "γ/2π_MHz/T": 11.103, "Q_barn": 0.1466, "natural_abundance_percent": 100.0, "tests_on_radicals": {"with s-like spin": {"all_electron_a_in_HSE06_MHz": 640, "VASP's_error_percent": {"HSE06": -1, "r²SCAN": -5, "PBEsol": 0}}, "with pure p spin": {"all_electron_a_in_HSE06_MHz": -118, "VASP's_error_percent": {"HSE06": 4, "r²SCAN": 11, "PBEsol": -4}}, "VASP's_error_in_b_in_HSE06_percent": 0}}}, "about_the_shells": "No symmetry was imposed on the runs. The approximate point group has those of the crystal's operations that keep the nearby atoms within 0.07 Å (0.2 Å in a flexible network, if its bonds match), and the main spins and their couplings within 15%, in HSE06 or on a mesh if one was run. Spins and tensors are averaged over it, since the supercell and its k-point often have less symmetry than the defect. Where they split like nuclei by more than that, the group found is too low. A shell is the nuclei of one element that lie about as far from the defect's middle and whose principal values match within about 5% of the largest, by symmetry or by chance. Its values are their mean, and its place, neighbours and axis are those of one of them. Only the defect's own atoms, those with the most spin and the most strongly coupled are given, and none that lies nearly as close to the defect's image in the next cell. The values are for one frozen structure, whose spin can be gathered on fewer atoms than ESR finds. A real centre that hops or tunnels between like distortions shows their average, and one on another of the host's sites may differ.", "approximate_point_group": "C1", "shells": [{"nucleus": "⁶⁷Zn", "count": 1, "role": "the defect's own", "place_Å": "-0.82 0.02 -0.85", "from_the_nearest_atom_with_the_most_spin_Å": 2.4, "neighbours": "4 O at 1.88 to 2.17 Å", "spin_on_each_atom": {"HSE06": 0.022, "DD-PBE0": 0.016, "r²SCAN": 0.049, "PBEsol": 0.059}, "spin_in_its_sphere_in_HSE06": {"s": -0.005, "p": -0.006, "d": 0.033}, "isotropic_a_MHz": {"HSE06": -20.8, "DD-PBE0": -19.8, "r²SCAN": -23.5, "PBEsol": -15.6}, "axial_b_MHz": {"HSE06": -3.17, "DD-PBE0": -2.44, "r²SCAN": -6.17, "PBEsol": -7.18}, "principal_values_in_HSE06_MHz": [-27.1, -20.5, -14.7], "quadrupole_coupling_eQVzz/h_MHz": {"HSE06": 30.3, "DD-PBE0": 30.9, "r²SCAN": 28.8, "PBEsol": 27.4}, "η_in_HSE06": 0.21}, {"nucleus": "¹⁹F", "count": 1, "role": "the defect's own", "place_Å": "0.82 -0.02 0.85", "from_the_nearest_atom_with_the_most_spin_Å": 2.72, "neighbours": "2 Al at 1.89 to 1.96 Å", "spin_on_each_atom": {"HSE06": -0.002, "DD-PBE0": -0.002, "r²SCAN": -0.002, "PBEsol": -0.002}, "spin_in_its_sphere_in_HSE06": {"p": -0.001}, "isotropic_a_MHz": {"HSE06": -14.4, "DD-PBE0": -13.5, "r²SCAN": -17.2, "PBEsol": -13.5}, "core's_part_of_a_in_HSE06_MHz": 0.94, "axial_b_MHz": {"HSE06": 2.1, "DD-PBE0": 2.28, "r²SCAN": 1.3, "PBEsol": 0.95}, "principal_values_in_HSE06_MHz": [-17.1, -15.8, -10.2], "axis_of_b_in_HSE06": "0.66 0.75 -0.02"}, {"nucleus": "¹⁷O", "count": 1, "role": "the one with the most spin in HSE06", "place_Å": "-1.53 -1.40 0.95", "neighbours": "3 Al at 1.91 to 2.00 Å", "spin_on_each_atom": {"HSE06": 0.703, "DD-PBE0": 0.762, "r²SCAN": 0.556, "PBEsol": 0.453}, "spin_in_its_sphere_in_HSE06": {"s": 0.011, "p": 0.586}, "isotropic_a_MHz": {"HSE06": -49.1, "DD-PBE0": -56.1, "r²SCAN": -74.4, "PBEsol": -21.7}, "core's_part_of_a_in_HSE06_MHz": 93.7, "axial_b_MHz": {"HSE06": -111, "DD-PBE0": -119, "r²SCAN": -88.9, "PBEsol": -70.7}, "principal_values_in_HSE06_MHz": [-271, 62.0, 61.9], "axis_of_b_in_HSE06": "0.11 -0.63 0.77", "quadrupole_coupling_eQVzz/h_MHz": {"HSE06": -11.8, "DD-PBE0": -13.0, "r²SCAN": -8.74, "PBEsol": -6.52}, "η_in_HSE06": 0.19}, {"nucleus": "¹⁷O", "count": 1, "place_Å": "-2.43 -2.65 2.93", "from_the_nearest_atom_with_the_most_spin_Å": 2.51, "neighbours": "4 Al at 1.87 to 2.03 Å", "spin_on_each_atom": {"HSE06": 0.117, "DD-PBE0": 0.1, "r²SCAN": 0.125, "PBEsol": 0.125}, "spin_in_its_sphere_in_HSE06": {"s": 0.003, "p": 0.104}, "isotropic_a_MHz": {"HSE06": -15.2, "DD-PBE0": -16.5, "r²SCAN": -18.9, "PBEsol": -8.31}, "core's_part_of_a_in_HSE06_MHz": 16.9, "axial_b_MHz": {"HSE06": -20.4, "DD-PBE0": -18.0, "r²SCAN": -21.2, "PBEsol": -20.1}, "principal_values_in_HSE06_MHz": [-56.0, 5.31, 5.23], "axis_of_b_in_HSE06": "-0.44 -0.45 0.78", "quadrupole_coupling_eQVzz/h_MHz": {"HSE06": -1.02, "DD-PBE0": -1.07, "r²SCAN": -0.99, "PBEsol": -1.03}, "η_in_HSE06": 0.72}, {"nucleus": "¹⁷O", "count": 1, "place_Å": "-1.51 1.17 0.86", "from_the_nearest_atom_with_the_most_spin_Å": 2.57, "neighbours": "3 Al at 1.88 to 1.89 Å and 1 Zn at 2.17 Å", "spin_on_each_atom": {"HSE06": 0.051, "DD-PBE0": 0.043, "r²SCAN": 0.065, "PBEsol": 0.074}, "spin_in_its_sphere_in_HSE06": {"s": 0.002, "p": 0.046}, "isotropic_a_MHz": {"HSE06": -10.3, "DD-PBE0": -10.5, "r²SCAN": -14.4, "PBEsol": -10.3}, "core's_part_of_a_in_HSE06_MHz": 7.38, "axial_b_MHz": {"HSE06": -9.08, "DD-PBE0": -8.01, "r²SCAN": -11.2, "PBEsol": -12.1}, "principal_values_in_HSE06_MHz": [-28.4, -1.36, -1.0], "axis_of_b_in_HSE06": "-0.25 0.91 0.34", "quadrupole_coupling_eQVzz/h_MHz": {"HSE06": 2.92, "DD-PBE0": 2.9, "r²SCAN": 2.73, "PBEsol": 2.64}, "η_in_HSE06": 0.16}, {"nucleus": "²⁷Al", "count": 1, "place_Å": "-3.30 -1.42 1.69", "from_the_nearest_atom_with_the_most_spin_Å": 1.91, "neighbours": "6 O at 1.83 to 1.99 Å", "spin_on_each_atom": {"HSE06": -0.008, "DD-PBE0": -0.008, "r²SCAN": -0.006, "PBEsol": -0.004}, "spin_in_its_sphere_in_HSE06": {"s": -0.002, "p": -0.004, "d": -0.001}, "isotropic_a_MHz": {"HSE06": -21.4, "DD-PBE0": -22.1, "r²SCAN": -18.0, "PBEsol": -14.5}, "axial_b_MHz": {"HSE06": 0.93, "DD-PBE0": 1.02, "r²SCAN": 0.63, "PBEsol": 0.52}, "principal_values_in_HSE06_MHz": [-22.6, -22.1, -19.5], "axis_of_b_in_HSE06": "0.87 0.12 -0.47", "quadrupole_coupling_eQVzz/h_MHz": {"HSE06": -3.05, "DD-PBE0": -3.27, "r²SCAN": -2.55, "PBEsol": -2.35}, "η_in_HSE06": 0.46}, {"nucleus": "²⁷Al", "count": 1, "place_Å": "-0.75 -2.84 -0.10", "from_the_nearest_atom_with_the_most_spin_Å": 1.95, "neighbours": "6 O at 1.85 to 1.95 Å", "spin_on_each_atom": {"HSE06": -0.005, "DD-PBE0": -0.005, "r²SCAN": -0.005, "PBEsol": -0.003}, "spin_in_its_sphere_in_HSE06": {"s": -0.002, "p": -0.003, "d": -0.001}, "isotropic_a_MHz": {"HSE06": -14.6, "DD-PBE0": -15.2, "r²SCAN": -13.3, "PBEsol": -11.2}, "axial_b_MHz": {"HSE06": 0.97, "DD-PBE0": 1.06, "r²SCAN": 0.64, "PBEsol": 0.56}, "principal_values_in_HSE06_MHz": [-15.7, -15.5, -12.7], "axis_of_b_in_HSE06": "-0.43 0.72 0.55", "quadrupole_coupling_eQVzz/h_MHz": {"HSE06": 4.73, "DD-PBE0": 5.05, "r²SCAN": 3.81, "PBEsol": 3.38}, "η_in_HSE06": 0.67}, {"nucleus": "¹⁷O", "count": 1, "place_Å": "0.00 -1.62 -1.36", "from_the_nearest_atom_with_the_most_spin_Å": 2.78, "neighbours": "3 Al at 1.84 to 1.95 Å and 1 Zn at 1.91 Å", "spin_on_each_atom": {"HSE06": 0.028, "DD-PBE0": 0.022, "r²SCAN": 0.044, "PBEsol": 0.05}, "spin_in_its_sphere_in_HSE06": {"s": 0.001, "p": 0.026}, "isotropic_a_MHz": {"HSE06": -4.91, "DD-PBE0": -4.95, "r²SCAN": -8.02, "PBEsol": -4.84}, "core's_part_of_a_in_HSE06_MHz": 4.14, "axial_b_MHz": {"HSE06": -5.19, "DD-PBE0": -4.32, "r²SCAN": -7.79, "PBEsol": -8.49}, "principal_values_in_HSE06_MHz": [-15.3, 0.39, 0.17], "axis_of_b_in_HSE06": "-0.43 0.71 0.56", "quadrupole_coupling_eQVzz/h_MHz": {"HSE06": 2.69, "DD-PBE0": 2.64, "r²SCAN": 2.72, "PBEsol": 2.74}, "η_in_HSE06": 0.75}], "agreement_between_methods": {"about": "Each is against HSE06. The overlap is 1 − Σ|s − s′|/Σ(|s| + |s′|) over all atoms, and is 1 where their spins are the same. The counts and the mean are over the shells above that have a principal value of 5 MHz or more in HSE06, and the mean is of the changes' sizes, in the principal value whose axis lies nearest to that of HSE06's largest.", "DD-PBE0": {"overlap_of_the_atoms'_spins": 0.94, "shells_with_the_same_sign_of_a": "8 of 8", "same_strongest_shell": true, "mean_change_in_the_largest_principal_value_percent": 7}, "r²SCAN": {"overlap_of_the_atoms'_spins": 0.85, "shells_with_the_same_sign_of_a": "8 of 8", "same_strongest_shell": true, "mean_change_in_the_largest_principal_value_percent": 22}, "PBEsol": {"overlap_of_the_atoms'_spins": 0.75, "shells_with_the_same_sign_of_a": "8 of 8", "same_strongest_shell": true, "mean_change_in_the_largest_principal_value_percent": 25}}, "host_crystal": {"space_group": "R-3c", "primitive_cell_Å": ["-4.7596 0.0000 0.0000", "2.3798 -4.1219 0.0000", "-2.3798 1.3740 4.3321"], "supercell_matrix": [[-2, -3, -1], [0, 2, -1], [3, 0, -1]], "nearest_image_Å": 12.7}, "run_times": ["a rough start in PBEsol or PBEsol+U, an HSE06 relaxation, and the couplings in HSE06 and then in the three other methods, in VASP (190 atoms): 3,954 s on 16 vCPUs (Intel Xeon)."]}